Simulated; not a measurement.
{"formula": "MnScWO6", "space_group": "P4_2nm", "property": "effective masses", "method": {"name": "r²SCAN+U without spin–orbit coupling or phonons, as the bare bands' conductivity masses, averaged over each edge's carriers at 300 K", "program": "The DFT code and BoltzTraP2 26.3.1"}, "notes": ["A carrier's mass is the harmonic mean over directions.", "The distance to the next band is the least at one k-point, among the states within 0.1 eV of the edge.", "The masses are averaged over magnetic domains.", "Spin–orbit coupling on its heavy atoms can change the masses markedly.", "The moments are held in their order, which a real crystal may have lost at 300 K. Another order, even of nearly the same energy, can halve or double a heavy mass.", "Values are capped at 50 mₑ. A heavier mass is only rough, and the interpolation's noise can make it far too light.", "These masses can depend strongly on the U, and with the same U two codes differed by a quarter in one of our tests. Real carriers in such a crystal may hop as small polarons, which are left out.", "The remaining notes are on the crystal's structure and ground state.", "In our tests on oxides, the gap in r²SCAN with a U missed measured ones by 0.5 eV on average, and was about as often too wide as too narrow.", "r²SCAN+U can choose the wrong magnetic order, or give one to a crystal that really has none."], "caution": "Some of these results are doubtful; see the notes after them.", "values": {"electron_mass_mₑ": 42, "electron_masses_by_direction_mₑ": {"in the ab plane": 32, "along c": "over 50"}, "electron_density_of_states_mass_mₑ": 20, "effective_density_of_conduction_states_at_300_K_per_cm3": 2.2e+21, "distance_to_the_next_conduction_band_of_its_spin_eV": 0.0, "hole_mass_mₑ": 6.1, "hole_masses_by_direction_mₑ": {"in the ab plane": 5.4, "along c": 8.0}, "hole_density_of_states_mass_mₑ": 5.5, "effective_density_of_valence_states_at_300_K_per_cm3": 3.2e+20, "distance_to_the_next_valence_band_of_its_spin_eV": 0.0}, "structure": {"cell": {"a": 4.743, "c": 9.043}, "sites": [["Mn", "2a", 0, 0, 0], ["Sc", "2a", 0, 0, 0.3311], ["W", "2a", 0, 0, 0.6645], ["O", "4c", 0.1841, 0.1841, 0.834], ["O", "4c", 0.1902, 0.1902, 0.5172], ["O", "4c", 0.2065, 0.2065, 0.1619]], "relaxed_in": "r²SCAN+U (U = 1.7 eV on Mn and 3 eV on W)", "starting_structure": "a calculated one from the Alexandria database"}, "ground_state": {"method": "r²SCAN+U", "program": "dft", "energy_above_hull_meV_per_atom": 34, "magnetic_order": "antiferromagnetic"}, "notes_on_the_results": {"notes": ["Electrons: 32.2 mₑ in the ab plane and 110 along c, with a harmonic mean of 42.0. Their density-of-states mass, with all bands and valleys, is 19.9 mₑ. At the edge's own wavevector, the next band of its spin lies 0.04 eV higher. Among the states within 0.1 eV of the edge, that vertical distance falls to zero.", "HSE06 puts a band edge in another valley, so the masses may differ from these.", "The gap of these bands, 1.35 eV, is well under HSE06's, 2.79, but HSE06 can overstate the gaps of such compounds, so either may be the nearer.", "The magnetic cell is twice as large as the crystal's primitive cell. That folds the bands, so the next band can be the same one, brought from another wavevector."], "on_the_method": {"known_error": "We have no test on magnets or on bands as narrow as its electrons' and holes', whose masses depend strongly on the functional and the U, and whose real carriers often hop as small polarons."}}, "run_times": {"this_property": ["r²SCAN+U single point with band energies, 5 runs (36 atoms, 96 k-points, spin-polarised): from 85 s (bands at 47 k-points) to 6.8 min (bands at 285 k-points) on 16 vCPUs (AMD EPYC), summing to 21 min.", "BoltzTraP2, band interpolation and Boltzmann transport (36 atoms, 8 bands, 344 irreducible k-points): 4 s on 4 vCPUs (Intel Xeon).", "Together these used 5.5 vCPU-hours."]}}